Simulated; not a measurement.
{"formula": "Ca2MnTiO6", "space_group": "I4/m", "property": "band gap and magnetic moments under pressure", "method": {"name": "r²SCAN+U (U = 1.7 eV on Mn and 1.4 eV on Ti), from cells of slightly less and more volume with the shape and atoms relaxed, at 0 K", "program": "dft", "known_error": "In our tests of r²SCAN on nine mostly stiff crystals without moments, the gap's dE/d ln V was on average 1.0 eV from the measured one and its dE/dP 7 meV per GPa, though a soft crystal's error per GPa can be many times that, and those tests say nothing of a magnet's slopes."}, "notes": ["The remaining notes are on the crystal's structure and ground state.", "A real form can lie above another if it is made at high pressure or temperature. DFT can also misrank two forms, as r²SCAN puts rutile above anatase, and hcp Co above bcc.", "In our tests on oxides, the gap in r²SCAN with a U missed measured ones by 0.5 eV on average, and was about as often too wide as too narrow.", "r²SCAN+U can choose the wrong magnetic order, or give one to a crystal that really has none."], "caution": "Some of these results are doubtful; see the notes after them.", "structure": {"cell": {"a": 5.294, "c": 7.662}, "sites": [["Ca", "4d", 0, 0.5, 0.25], ["Mn", "2a", 0, 0, 0], ["Ti", "2b", 0, 0, 0.5], ["O", "4e", 0, 0, 0.2463], ["O", "8h", 0.1928, 0.2999, 0]], "relaxed_in": "r²SCAN+U (U = 1.7 eV on Mn and 1.4 eV on Ti)", "starting_structure": "a calculated one from the Open Quantum Materials Database"}, "values": {"gap_slope_with_pressure_meV_per_GPa": 32.5, "gap_slope_with_log_volume_eV": -6.28, "least_direct_gap_slope_with_log_volume_eV": -6.28, "log_moment_slope_with_log_volume": 0.41, "hydrostatic_bulk_modulus_GPa": 193}, "ground_state": {"method": "r²SCAN+U", "program": "dft", "energy_above_hull_meV_per_atom": 13, "band_gap_eV": 1.89, "magnetic_order": "antiferromagnetic"}, "notes_on_the_results": {"notes": ["With 2% less and more volume (steps of 0.02 in ln V), and the shape and atoms relaxed, in the same magnetic order, the pressure changes by +4.03 and −3.70 GPa, which is a bulk modulus of 193 GPa. Each 1% of volume changes a by 0.37% and c by 0.26%.", "The r²SCAN+U gap changes by +125 meV when squeezed and by −126 meV when stretched, so dE/d ln V is −6.28 eV and dE/dP is 32.5 meV per GPa.", "The gap stays direct, so the least direct gap has nearly the same slope.", "The integral of the spin density's size, which is 0.33 μB per atom, changes by −0.79% when squeezed and by +0.87% when stretched, so d ln m/d ln V is 0.41.", "A small strain leads to a lower energy, so the structure may be unstable, and these results are for it with its symmetry kept.", "The remaining notes are on the crystal's structure and ground state.", "The crystal lies 13 meV per atom above another structure of this formula, one from the Materials Project in space group P2_1/c."]}, "run_times": {"this_property": ["r²SCAN+U relaxation in a fixed cell, 5 runs (20 atoms, 200 k-points, spin-polarised): from 14 s (2 steps) to 18 s (3 steps) on 16 vCPUs (AMD EPYC), summing to 80 s.", "r²SCAN+U single point with band energies, 3 runs (20 atoms, 200 k-points, bands at 32 k-points, spin-polarised): 13 to 15 s each on 16 vCPUs (AMD EPYC), summing to 42 s.", "Together these used 33 vCPU-minutes."]}}